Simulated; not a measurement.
{"formula": "MgPtTaO6", "space_group": "P4_2nm", "property": "electric field gradients and quadrupole couplings", "method": {"name": "r²SCAN", "program": "dft", "known_error": "In our tests on 74 crystals, none a known magnet or with a U, 83 quadrupole couplings lay typically 10% from the measured ones, but small ones can be far off, and in four salts with nearly degenerate d orbitals Fe's Mössbauer splittings were mostly 1.6 to 3 times too large."}, "notes": ["The gradients are for atoms at rest. Vzz is the tensor's principal value of largest size. A coupling is the size of eQVzz/h, for the isotope's tabulated quadrupole moment Q (Stone, IAEA, INDC(NDS)-0833, 2021). A site's number counts its element's sites in the structure's order.", "Spin–orbit coupling is left out, which can move the gradients at and beside Pt and Ta. In our tests it moved some heavy elements' by next to nothing, and Bi's in Bi₂Se₃ by over half.", "The gradients are those of the magnetic state, whose order, uneven filling of the orbitals or slight distortion can give a site a gradient or an asymmetry that the structure's symmetry forbids. Where it makes a site's atoms differ, the largest is given. An NQR line leaves out the hyperfine field of that order, which would split it.", "The remaining notes are on the crystal's structure and ground state.", "Without a U, r²SCAN can turn an insulating oxide or halide with moments into a metal.", "r²SCAN can give a metal moments that are too large, or that the real one lacks, and can choose the wrong order."], "caution": "Some of these results are doubtful; see the notes after them.", "structure": {"cell": {"a": 4.663, "c": 9.233}, "sites": [["Mg", "2a", 0, 0, 0], ["Pt", "2a", 0, 0, 0.3316], ["Ta", "2a", 0, 0, 0.669], ["O", "4c", 0.1888, 0.1888, 0.4996], ["O", "4c", 0.1979, 0.1979, 0.1715], ["O", "4c", 0.2036, 0.2036, 0.8243]], "relaxed_in": "r²SCAN", "starting_structure": "a calculated one from the Alexandria database"}, "values": {"sites": {"Mg": {"Vzz_1e21_V_per_m2": 0.64, "asymmetry": 0.58, "Vzz_axis": "at right angles to c", "isotope": "25Mg", "quadrupole_coupling_size_MHz": 3.07, "highest_NQR_line_MHz": 0.871}, "Pt": {"Vzz_1e21_V_per_m2": null}, "Ta": {"Vzz_1e21_V_per_m2": 11.2, "asymmetry": 0.57, "isotope": "181Ta", "quadrupole_coupling_size_MHz": 861, "highest_NQR_line_MHz": 178}, "O1": {"Vzz_1e21_V_per_m2": 10.3, "asymmetry": 0.02, "isotope": "17O", "quadrupole_coupling_size_MHz": 6.4, "highest_NQR_line_MHz": 1.92}, "O2": {"Vzz_1e21_V_per_m2": 10.2, "asymmetry": 0.12, "isotope": "17O", "quadrupole_coupling_size_MHz": 6.3, "highest_NQR_line_MHz": 1.88}, "O3": {"Vzz_1e21_V_per_m2": 10.2, "asymmetry": 0.07, "isotope": "17O", "quadrupole_coupling_size_MHz": 6.29, "highest_NQR_line_MHz": 1.89}}}, "ground_state": {"method": "r²SCAN", "program": "dft", "energy_above_hull_meV_per_atom": 78, "magnetic_order": "ferromagnetic"}, "notes_on_the_results": {"notes": ["In 10²¹ V/m², Vzz comes out as −13.5 (asymmetry 0.72) at Pt. That isn't given as a value, since it's what is left of large parts that cancel, on which our codes have disagreed.", "At Ta, O1, O2 and O3, a coarser mesh of k-points may change the gradient by up to a quarter, or by 0.04 × 10²¹ V/m² where it is small.", "The remaining notes are on the crystal's structure and ground state.", "Spin–orbit coupling takes the ground state's density of states at the Fermi level from 0.27 to 0.47 per eV per atom.", "Spin–orbit coupling takes the ground state's largest spin moment from 0.29 to 0.20 μB."]}, "run_times": {"this_property": ["r²SCAN single point with electric field gradients, 2 runs (18 atoms, spin-polarised): 33 s (432 k-points) and 56 s (968 k-points) on 16 vCPUs (AMD EPYC)."]}}